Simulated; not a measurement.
{"formula": "ZrTi2Te", "space_group": "Cmcm", "property": "relaxed structure and formation energy", "method": {"name": "r²SCAN", "program": "dft", "known_error": "On compounds other than oxides and halides in our tests, it missed measured formation enthalpies by 0.06 eV per atom and volumes by 1.6% on average. Its competing phases and elements may have used any of our builds. Put on one zero, their energies agreed within 0.13 meV per atom in nine of ten, but about one magnetic run in fifty ended in another state."}, "notes": ["A learned potential took the relaxation's first steps, and DFT finished it. No distortion of lower symmetry was looked for, except any that an order of spins or orbitals brings, so the crystal may be unstable against one.", "The values with spin–orbit coupling rest on a further run, with no atom moved and the spins started along c. All the others leave it out.", "The hull is built from a list of measured and predicted phases of these elements, in the same method. Most of those were relaxed by a learned potential and then loosely by DFT, which in a few left the potential's cell as it was.", "In our tests the cohesive energies of 22 transition metals missed by 0.4 eV per atom on average, and a compound carries its elements' errors in proportion.", "The states at the Fermi level are averaged over about 0.1 eV.", "A label such as Ti1 counts that element's sites, in the structure's order.", "Our list of phases has no other structure of this formula, so none was compared.", "r²SCAN can give a metal moments that are too large, or that the real one lacks, and can choose the wrong order."], "values": {"formation_energy_eV_per_atom": -0.517, "energy_above_hull_meV_per_atom": 4, "cohesive_energy_eV_per_atom": 4.85, "band_gap_eV": 0.0, "states_at_fermi_level_per_eV_per_atom": 0.59, "unenhanced_sommerfeld_coefficient_mJ_per_K2_per_mol_of_atoms": 1.39, "density_g_per_cm3": 6.57, "volume_Å3_per_atom": 19.88, "magnetic_order": "antiferromagnetic", "kind_of_order_is_decided_in_this_method": true, "net_moment_μB_per_formula_unit": 0.0, "formation_energy_with_spin_orbit_eV_per_atom": -0.512, "band_gap_with_spin_orbit_eV": 0.0, "states_at_fermi_level_with_spin_orbit_per_eV_per_atom": 0.59, "dimensions_of_bonding": 3, "is_polar": false, "nearest_neighbours_Å": {"Ti–Ti": 2.82, "Ti–Te": 2.85, "Zr–Te": 2.92}, "neighbours": {"Zr": "5 Te (1 at 2.92 and 4 at 2.93 Å), 4 Ti (2 at 3.41 and 2 at 3.54 Å) and 4 Zr at 3.54 Å", "Ti1": "8 Ti (4 at 2.82, 2 at 2.90 and 2 at 3.03 Å), 2 Te at 2.88 Å and 2 Zr at 3.41 Å", "Ti2": "8 Ti (4 at 2.82, 2 at 2.90 and 2 at 2.93 Å), 2 Te at 2.85 Å and 2 Zr at 3.54 Å", "Te": "4 Ti (2 at 2.85 and 2 at 2.88 Å) and 5 Zr (1 at 2.92 and 4 at 2.93 Å)"}, "lowest_mixture_of_other_formulas": [{"formula": "Zr5Te4", "space_group": "I4/m", "share_of_atoms": 0.45, "formation_energy_eV_per_atom": -0.961, "structure_is_from": "the Materials Project"}, {"formula": "Ti", "share_of_atoms": 0.438}, {"formula": "Ti5Te4", "space_group": "I4/m", "share_of_atoms": 0.113, "formation_energy_eV_per_atom": -0.788, "structure_is_from": "the Materials Project"}], "energy_above_that_mixture_meV_per_atom": 4}, "structure": {"cell": {"a": 3.874, "b": 19.984, "c": 4.11}, "sites": [["Zr", "4c", 0, 0.1965, 0.25], ["Ti", "4c", 0, 0.5559, 0.25], ["Ti", "4c", 0, 0.9478, 0.25], ["Te", "4c", 0, 0.3429, 0.25]], "relaxed_in": "r²SCAN", "before_relaxation": {"source": "a calculated one from the Alexandria database", "space_group": "Cmcm", "cell": {"a": 3.855, "b": 19.878, "c": 4.143}, "sites": [["Zr", "4c", 0, 0.1955, 0.25], ["Ti", "4c", 0, 0.5543, 0.25], ["Ti", "4c", 0, 0.9499, 0.25], ["Te", "4c", 0, 0.3438, 0.25]]}}, "notes_on_the_results": {"notes": ["Through its 5 Te, Zr shares edges with 8 Zr, and corners with 4 Zr (Zr–Te–Zr 149°). That count leaves out Ti.", "The formation energy is relative to ω-Zr (lower in r²SCAN than its usual form), ω-Ti (lower in r²SCAN than its usual form) and trigonal Te.", "The relaxed crystal is itself among the listed phases, one from Alexandria."]}, "run_times": {"relaxation_and_ground_state": ["The learned potential PET-MAD, first guess at the structure, which DFT may not use (8 atoms): 13 s on 4 vCPUs (AMD EPYC).", "r²SCAN single point, 11 runs (8 atoms): from 9 s (243 k-points, light settings) to 25 s (243 k-points, spin-polarised, light settings) on 4 vCPUs (AMD EPYC), summing to 3.3 min.", "r²SCAN single point, 3 runs (spin-polarised): from 13 s (16 atoms, 100 k-points, light settings) to 34 s (8 atoms, 560 k-points) on 16 vCPUs (AMD EPYC), summing to 70 s.", "r²SCAN relaxation, 3 runs (8 atoms, 240 k-points): from 16 s (6 steps) to 44 s (spin-polarised, 7 steps) on 16 vCPUs (AMD EPYC), summing to 77 s.", "r²SCAN single point (8 atoms, 243 k-points, spin-polarised, light settings): 2.9 min on 4 vCPUs (AMD EPYC).", "r²SCAN single point with band energies (8 atoms, 560 k-points, bands at 239 k-points, spin-polarised): 51 s on 16 vCPUs (AMD EPYC).", "r²SCAN single point with density of states (8 atoms, 189 k-points, 1,512-point k-mesh for the density of states, spin-polarised): 21 s on 16 vCPUs (AMD EPYC).", "r²SCAN+SOC single point with density of states (8 atoms, 189 k-points, 1,512-point k-mesh for the density of states): 6.1 min on 16 vCPUs (AMD EPYC).", "Together these used 3.0 vCPU-hours."]}}